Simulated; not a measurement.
{"material": "amorphous Co₄₉Fe₂₄Zr₁₅Si₁₂", "nominal_atomic_percent": {"Co": 49.0, "Fe": 24.0, "Si": 12.0, "Zr": 15.0}, "how_its_cells_were_made": "The learned potential PET-OMat-S 1.0 cooled 4 melts of about 100 atoms (starting temperature 2000 to 2200 K) at 22 to 24 K/ps, with its pressure corrected to DFT's, to 45% of their starting temperature, and then to 300 K in a few ps. VASP, in r²SCAN at one k-point, with collinear spin from a ferromagnetic start, then relaxed each glass's atoms and volume at 0 K. So fast a quench leaves more disorder than a real glass has, and the composition may really crystallise or unmix.", "cell": "Number 3 of 4. One cell's values scatter about the glass's.", "atoms_in_the_cell": {"Co": 48, "Fe": 24, "Si": 12, "Zr": 15}, "structure": {"method": "A learned potential's quench, relaxed in r²SCAN by VASP.", "cubic_cell_side_angstrom": 10.847, "positions_angstrom": {"Co": [[9.07, 3.44, 6.86], [0.15, 9.62, 8.37], [3.48, 6.51, 10.68], [0.92, 0.05, 4.09], [10.29, 4.89, 4.97], [5.62, 7.37, 4.46], [1.12, 0.44, 6.76], [1.67, 2.36, 2.74], [9.08, 8.81, 9.62], [7.91, 5.89, 1.46], [8.01, 8.89, 3.89], [0.47, 9.33, 0.06], [4.8, 4.82, 8.8], [6.9, 8.48, 8.28], [3.46, 7.11, 8.02], [7.2, 10.31, 9.99], [10.47, 2.69, 1.36], [1.51, 4.33, 0.47], [8.07, 3.44, 4.65], [8.46, 10.34, 7.96], [5.23, 0.98, 9.74], [0.7, 3.43, 6.75], [5.24, 5.95, 2.41], [9.94, 7.23, 5.23], [3.17, 0.51, 3.27], [6.13, 10.84, 7.82], [5.6, 2.33, 7.83], [2.33, 1.75, 5.24], [1.77, 5.81, 6.18], [1.28, 2.08, 10.67], [1.03, 8.7, 5.65], [5.51, 4.67, 4.49], [9.97, 6.36, 2.83], [6.59, 3.93, 6.5], [2.21, 9.09, 3.41], [7.56, 7.9, 6.13], [3.25, 7.86, 5.42], [6.03, 5.49, 0.15], [8.43, 1.84, 2.28], [3.58, 2.66, 9.35], [5.66, 1.15, 2.78], [6.8, 8.22, 10.82], [2.52, 9.37, 7.56], [7.76, 1.69, 8.97], [10.74, 8.68, 3.41], [3.48, 7.33, 2.84], [7.5, 10.33, 1.88], [8.23, 3.59, 0.23]], "Fe": [[2.9, 9.53, 1.14], [4.81, 9.17, 6.61], [6.87, 1.4, 0.55], [6.66, 7.82, 2.25], [3.04, 4.76, 2.45], [8.26, 5.65, 6.73], [1.05, 0.26, 1.59], [4.95, 0.73, 5.62], [1.91, 0.04, 9.67], [10.78, 7.02, 9.66], [0.54, 4.52, 2.63], [7.4, 3.99, 8.63], [5.4, 10.3, 0.99], [3.9, 2.79, 3.74], [1.76, 4.02, 4.63], [2.06, 8.2, 9.69], [1.28, 6.68, 4.04], [10.51, 5.58, 7.36], [3.62, 0.7, 7.66], [9.51, 7.89, 7.47], [7.58, 0.62, 4.08], [5.87, 3.21, 10.22], [7.62, 1.5, 6.45], [3.59, 5.72, 4.58]], "Si": [[6.06, 2.48, 4.73], [9.93, 1.31, 7.55], [4.7, 7.98, 0.99], [2.87, 10.3, 5.45], [1.64, 2.14, 8.34], [6.9, 10.02, 5.8], [3.94, 4.34, 0.21], [9.02, 4.08, 2.67], [10.11, 5.37, 0.56], [1.13, 7.5, 7.62], [5.41, 6.93, 9.36], [9.66, 10.73, 2.85]], "Zr": [[3.65, 1.69, 0.97], [7.75, 6.02, 4.13], [4.45, 9.43, 9.43], [8.21, 6.32, 9.51], [9.68, 10.07, 5.65], [3.7, 3.52, 6.6], [9.21, 8.31, 1.29], [5.03, 9.6, 3.63], [10.18, 3.5, 9.34], [5.52, 6.29, 6.72], [2.06, 5.05, 8.84], [1.36, 7.06, 1.34], [9.65, 0.54, 10.61], [10.33, 2.19, 4.52], [6.27, 3.62, 2.14]]}}, "density": {"method": "The volume that VASP's r²SCAN gave after the learned potential's quench.", "known_error": "Against 31 measured amorphous metals it was 3% high on average, and its root-mean-square error in a change was 9%.", "g_per_cm3": 7.64}}